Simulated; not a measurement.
{"material": "amorphous SiO₂/largely crystalline HfO₂ with an oxide layer of Pa, at 3.6×10¹⁴ cations/cm²", "family": "thinner and thicker dipole layers between amorphous silica and largely crystalline hafnia", "design": {"dopant": "Pa", "codopant": null, "share": 50, "cations": 4}, "added_cations_1e14_per_cm2": {"Pa": 3.63}, "method": "Learned potentials made this structure. NEP89 quenched the two films, and PET-MAD relaxed them, and then, with every mass set to 25 u, melted the middle of the stack at 5000 K, held it at 3200 K for 4.5 ps, cooled it to 1400 K in 9 ps and then to 100 K, and relaxed it. r²SCAN at 500 eV (PAW, Γ point, dipole correction) then relaxed it for up to 12 steps, towards 0.12 eV/Å. Atoms tagged 0 stayed where the potentials put them, and those tagged 2 moved as one body. The undoped stacks' and crystalline oxides' values were calculated beforehand in the DFT code, with the same PAW files. A threshold shift is the vacuum step of a blank, which is the same stack with a layer of HfO₂, less this stack's. The blank's layer has as many cations as this one. What HSE06 adds to the blank is taken from a blank with eight. No cell was tested for whether bonds still join the silica to the hafnia.", "check_against_measurements": "At this dose the method failed its check. With La, Al and Y, mean shifts from the blank were 0.165 V off, where predicting no shift gives 0.166, though the three came out in the measured order. From the stack with no layer, which wasn't the check's zero, they were 0.05 V off. The measured values were interpolated or scaled from other doses, and the other elements and quantities are unchecked at this one. No measured shift was compared for Pa.", "limits": "There is no silicon channel, gate metal or fixed charge, and the layer was put at the interface by hand. The potentials have no explicit long-range electrostatics. PET-MAD's energies favour large dipoles more than r²SCAN's do, so it probably exaggerates differences between layers. The slab's free faces can set its gap. The melt's height is fixed by an assumed volume for each oxide, which the added thickness mostly repeats.", "note": "This is one small glass. Its step scatters from glass to glass by 0.6 to 1.2 V, depending on the layer, so only the mean of many is a prediction. A state's shares are as the DFT code divides it among the atoms, and another division would give other shares.", "zero_of_the_shifts": "The blank only adds HfO₂ to HfO₂, which should shift nothing, yet its vacuum step lies 0.21 ± 0.05 V from that of the stack with no layer, for an unknown cause. So the zero of these shifts is unsure by about that much, and those from the blank were mostly more negative than the measured ones.", "threshold_shift_of_all_cells_V": {"mean": -0.233, "standard_error": 0.067, "cells": 126, "mean_from_the_stack_with_no_layer": -0.027}, "r2SCAN": {"vacuum_step_hafnia_less_silica_eV": -1.61, "slab_gap_eV": 3.034, "highest_filled_state_shares": {"O": 0.93, "Si": 0.01, "Hf": 0.02, "Pa": 0.04}, "lowest_empty_state_shares": {"O": 0.13, "Si": 0.0, "Hf": 0.02, "Pa": 0.85}, "threshold_shift_V": 0.362, "largest_force_left_eV_per_angstrom": 0.111, "dopants": {"Pa": {"effective_coordination_number": 5.97, "oxygen_bond_angstrom": 2.201, "share_of_its_oxygens_on_Si": 0.12, "share_of_its_oxygens_on_Hf": 0.88}}, "Si_O_Si_bridges": 43, "oxygens_on_one_Si": 10, "O_O_bonds": 0}, "structure_from_the_learned_potentials": {"cell_angstrom": [10.5, 10.5, 28.0], "elements": "O O O O O O O O O O Si O O Si O Si O Si Si Si O O Si O Si Si O O O O O O O O O Si Si Si Si O O O O Si Si Si Si O O O O O O Si O Si Si Si O Si Si O O O Si O O O O O O O Hf O O Hf O O O Hf Hf O Hf O Hf Hf Hf Hf O Hf O O Hf O O O Hf Hf Hf O O O O O O O O O O O O Hf Hf O Hf Hf O O O Hf O O Hf O O O O O Hf O O O O O O Hf O O Hf O O O O Hf O O O O O Pa O O Pa Pa O O Pa O", "tags": "00000010100110011001011100111000000101111111001101010010101110101011111111121122221111221121212211222221111222121122121111112121212212212211222211111111111111", "positions_angstrom": [[5.554, 1.892, 6.13], [6.562, 4.452, 5.621], [10.26, 9.547, 7.567], [0.335, 1.472, 8.686], [4.855, 10.169, 7.494], [3.696, 0.195, 5.153], [8.054, 8.096, 15.581], [0.95, 10.071, 5.24], [9.904, 0.38, 11.995], [6.982, 8.707, 7.595], [5.445, 3.518, 6.424], [1.282, 9.608, 18.808], [2.976, 7.565, 12.736], [2.313, 3.588, 6.057], [0.058, 5.784, 7.833], [3.444, 7.378, 9.472], [1.351, 3.905, 12.923], [0.138, 5.9, 6.218], [1.889, 1.726, 8.29], [3.244, 8.946, 11.989], [4.656, 7.613, 8.399], [2.007, 7.076, 8.79], [9.359, 7.204, 15.4], [8.038, 3.862, 9.58], [2.177, 0.62, 5.614], [10.296, 10.442, 8.896], [10.456, 8.394, 12.151], [3.188, 1.988, 12.197], [9.988, 3.398, 11.233], [8.821, 9.131, 5.536], [3.919, 3.954, 5.966], [5.776, 3.847, 8.014], [0.394, 7.495, 5.868], [2.238, 0.575, 7.222], [6.264, 9.827, 5.354], [5.74, 10.205, 11.22], [7.304, 8.705, 5.982], [3.938, 2.166, 10.797], [0.728, 6.184, 9.222], [9.913, 9.294, 17.243], [8.825, 0.084, 9.62], [6.209, 5.581, 9.973], [3.259, 8.697, 10.379], [0.602, 4.486, 11.615], [7.601, 5.665, 6.064], [6.919, 4.729, 8.818], [8.493, 0.484, 11.18], [7.259, 10.132, 11.799], [7.612, 5.646, 7.686], [3.743, 6.118, 10.417], [9.173, 5.46, 5.617], [7.881, 1.954, 11.323], [2.057, 3.175, 7.605], [10.387, 9.056, 6.024], [0.742, 9.755, 10.015], [5.102, 0.3, 6.01], [4.966, 5.242, 10.961], [5.566, 8.991, 8.36], [1.246, 4.973, 10.21], [0.558, 9.791, 11.636], [8.388, 3.437, 11.098], [7.103, 7.134, 5.527], [10.4, 5.779, 12.339], [1.957, 2.213, 5.191], [9.726, 7.09, 11.629], [1.336, 4.87, 5.708], [5.869, 9.337, 9.874], [8.163, 7.134, 12.054], [4.551, 3.685, 10.803], [10.026, 6.927, 10.042], [2.915, 1.792, 9.564], [5.212, 1.161, 10.755], [6.707, 0.372, 18.745], [8.299, 1.675, 19.12], [8.434, 6.871, 19.237], [1.322, 7.144, 21.314], [2.7, 8.494, 15.444], [1.278, 6.84, 19.008], [8.321, 5.778, 22.79], [10.072, 4.479, 22.419], [4.824, 1.895, 21.317], [4.824, 5.775, 22.786], [10.105, 5.514, 18.663], [8.936, 5.833, 14.593], [1.328, 2.816, 17.445], [0.076, 4.283, 14.689], [6.57, 9.727, 22.416], [6.574, 4.482, 22.417], [1.348, 2.786, 15.255], [7.242, 5.934, 13.24], [6.57, 8.255, 21.024], [10.142, 1.546, 17.181], [1.321, 1.893, 21.318], [8.386, 4.339, 18.712], [1.32, 8.584, 22.839], [8.32, 0.526, 22.794], [2.945, 2.769, 13.975], [10.056, 0.211, 18.729], [10.07, 9.729, 22.417], [3.073, 3.004, 21.033], [10.072, 3.005, 21.031], [8.319, 8.584, 22.836], [4.825, 3.335, 22.843], [3.021, 3.998, 17.101], [9.717, 6.728, 17.003], [2.014, 9.98, 12.296], [4.787, 6.79, 19.13], [4.818, 0.526, 22.789], [10.072, 8.254, 21.027], [3.072, 8.256, 21.027], [1.275, 1.627, 19.207], [8.321, 7.143, 21.312], [3.073, 5.386, 18.709], [0.182, 8.023, 15.042], [4.821, 7.143, 21.312], [3.073, 4.479, 22.419], [8.319, 9.649, 19.116], [1.322, 5.774, 22.787], [5.416, 5.768, 12.439], [6.558, 5.3, 18.743], [8.877, 3.127, 14.958], [2.861, 1.406, 17.196], [2.958, 0.233, 18.783], [1.283, 4.292, 18.927], [8.322, 3.336, 22.844], [4.835, 4.186, 18.86], [10.069, 5.726, 20.831], [6.517, 4.061, 16.871], [8.322, 1.892, 21.319], [4.843, 1.304, 19.096], [1.321, 3.333, 22.847], [3.064, 0.477, 20.832], [6.664, 1.427, 17.002], [3.072, 5.728, 20.833], [10.067, 0.477, 20.834], [4.926, 7.754, 17.189], [4.821, 8.583, 22.84], [6.569, 0.477, 20.833], [8.125, 8.191, 17.661], [6.672, 6.68, 17.378], [1.319, 0.524, 22.791], [6.573, 5.727, 20.829], [6.574, 3.006, 21.03], [3.07, 9.73, 22.417], [4.4, 1.99, 15.117], [3.176, 6.586, 17.083], [10.296, 4.21, 16.864], [6.311, 9.235, 17.629], [3.637, 9.16, 17.865], [8.396, 2.874, 16.925], [3.833, 4.462, 14.249], [7.767, 4.365, 12.276], [1.334, 8.218, 16.927], [3.27, 6.486, 14.566], [4.71, 9.583, 12.312], [5.148, 7.13, 15.225], [4.761, 2.709, 16.993], [1.346, 5.725, 15.148]]}, "structure_after_r2SCAN": {"cell_angstrom": [10.5, 10.5, 28.0], "elements": "O O O O O O O O O O Si O O Si O Si O Si Si Si O O Si O Si Si O O O O O O O O O Si Si Si Si O O O O Si Si Si Si O O O O O O Si O Si Si Si O Si Si O O O Si O O O O O O O Hf O O Hf O O O Hf Hf O Hf O Hf Hf Hf Hf O Hf O O Hf O O O Hf Hf Hf O O O O O O O O O O O O Hf Hf O Hf Hf O O O Hf O O Hf O O O O O Hf O O O O O O Hf O O Hf O O O O Hf O O O O O Pa O O Pa Pa O O Pa O", "tags": "00000010100110011001011100111000000101111111001101010010101110101011111111121122221111221121212211222221111222121122121111112121212212212211222211111111111111", "positions_angstrom": [[5.554, 1.892, 6.13], [6.562, 4.452, 5.621], [10.26, 9.547, 7.567], [0.335, 1.472, 8.686], [4.855, 10.169, 7.494], [3.696, 0.195, 5.153], [7.99, 7.926, 15.584], [0.95, 10.071, 5.24], [9.894, 0.339, 12.012], [6.982, 8.707, 7.595], [5.445, 3.518, 6.424], [1.236, 9.419, 18.74], [3.027, 7.591, 12.746], [2.313, 3.588, 6.057], [0.058, 5.784, 7.833], [3.447, 7.385, 9.47], [1.32, 3.87, 12.912], [0.138, 5.9, 6.218], [1.889, 1.726, 8.29], [3.254, 8.97, 11.98], [4.656, 7.613, 8.399], [2.017, 7.08, 8.784], [9.328, 7.09, 15.389], [8.046, 3.845, 9.542], [2.177, 0.62, 5.614], [10.296, 10.442, 8.896], [10.516, 8.353, 12.158], [3.219, 1.962, 12.171], [10.02, 3.364, 11.162], [8.821, 9.131, 5.536], [3.919, 3.954, 5.966], [5.776, 3.847, 8.014], [0.394, 7.495, 5.868], [2.238, 0.575, 7.222], [6.264, 9.827, 5.354], [5.748, 10.228, 11.199], [7.304, 8.705, 5.982], [3.954, 2.168, 10.766], [0.741, 6.188, 9.211], [9.828, 9.124, 17.258], [8.828, 0.069, 9.624], [6.223, 5.58, 9.979], [3.251, 8.706, 10.374], [0.6, 4.466, 11.59], [7.601, 5.665, 6.064], [6.919, 4.729, 8.818], [8.496, 0.467, 11.18], [7.253, 10.14, 11.806], [7.612, 5.646, 7.686], [3.754, 6.135, 10.428], [9.173, 5.46, 5.617], [7.904, 1.944, 11.303], [2.057, 3.175, 7.605], [10.387, 9.056, 6.024], [0.74, 9.752, 10.018], [5.102, 0.3, 6.01], [4.971, 5.243, 10.955], [5.566, 8.991, 8.36], [1.267, 4.985, 10.206], [0.565, 9.774, 11.636], [8.419, 3.415, 11.049], [7.103, 7.134, 5.527], [10.371, 5.748, 12.286], [1.957, 2.213, 5.191], [9.741, 7.086, 11.6], [1.336, 4.87, 5.708], [5.881, 9.33, 9.874], [8.18, 7.146, 12.033], [4.542, 3.693, 10.784], [10.04, 6.949, 10.016], [2.914, 1.792, 9.559], [5.239, 1.18, 10.699], [6.676, 0.165, 18.743], [8.28, 1.444, 19.098], [8.386, 6.626, 19.217], [1.282, 6.885, 21.302], [2.647, 8.323, 15.493], [1.229, 6.625, 18.978], [8.282, 5.519, 22.778], [10.032, 4.22, 22.407], [4.784, 1.636, 21.305], [4.784, 5.516, 22.774], [10.07, 5.301, 18.644], [8.933, 5.735, 14.551], [1.298, 2.628, 17.41], [0.066, 4.178, 14.699], [6.53, 9.468, 22.404], [6.535, 4.223, 22.405], [1.33, 2.661, 15.227], [7.273, 5.91, 13.188], [6.531, 7.996, 21.012], [10.105, 1.394, 17.17], [1.281, 1.634, 21.307], [8.359, 4.113, 18.66], [1.281, 8.325, 22.828], [8.28, 0.267, 22.782], [2.94, 2.714, 13.944], [9.999, 0.025, 18.705], [10.03, 9.47, 22.405], [3.033, 2.745, 21.021], [10.032, 2.746, 21.019], [8.279, 8.325, 22.824], [4.786, 3.076, 22.832], [2.994, 3.807, 17.09], [9.706, 6.573, 16.987], [2.016, 9.992, 12.302], [4.747, 6.574, 19.122], [4.779, 0.266, 22.777], [10.032, 7.996, 21.015], [3.032, 7.997, 21.015], [1.238, 1.414, 19.191], [8.282, 6.884, 21.3], [3.028, 5.188, 18.673], [0.132, 7.937, 15.066], [4.781, 6.884, 21.301], [3.033, 4.22, 22.407], [8.265, 9.434, 19.137], [1.283, 5.515, 22.776], [5.433, 5.748, 12.436], [6.531, 5.102, 18.715], [8.85, 3.042, 14.948], [2.848, 1.248, 17.194], [2.913, 0.049, 18.772], [1.245, 4.08, 18.915], [8.283, 3.077, 22.832], [4.791, 3.991, 18.846], [10.029, 5.467, 20.82], [6.482, 3.856, 16.889], [8.282, 1.633, 21.307], [4.801, 1.101, 19.077], [1.282, 3.074, 22.835], [3.025, 0.218, 20.821], [6.635, 1.285, 17.036], [3.032, 5.469, 20.821], [10.028, 0.218, 20.822], [4.872, 7.578, 17.193], [4.782, 8.324, 22.828], [6.529, 0.218, 20.821], [8.082, 8.0, 17.673], [6.623, 6.492, 17.369], [1.279, 0.265, 22.779], [6.534, 5.468, 20.818], [6.535, 2.747, 21.018], [3.031, 9.471, 22.406], [4.382, 1.962, 15.106], [3.129, 6.396, 17.052], [10.262, 4.035, 16.856], [6.269, 9.041, 17.632], [3.584, 8.975, 17.88], [8.359, 2.697, 16.895], [3.79, 4.425, 14.136], [7.813, 4.359, 12.22], [1.282, 8.015, 16.948], [3.226, 6.409, 14.511], [4.705, 9.636, 12.292], [5.074, 7.0, 15.244], [4.73, 2.525, 17.035], [1.315, 5.651, 15.167]]}, "run_times": ["melt and quench of 2 cells with the learned potential PET-MAD, 64 runs (158 atoms): 2,570 to 5,644 s each on 4 vCPUs (AMD EPYC, Intel Xeon).", "r²SCAN relaxation, 128 runs (158 atoms): 248 to 4,506 s each on 16 vCPUs (AMD EPYC, Intel Xeon).", "HSE06 single point, 4 runs (158 atoms): 393 to 903 s each on 16 vCPUs (AMD EPYC, Intel Xeon)."]}